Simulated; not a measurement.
{"film": "amorphous In–Ga–Zn oxide (In:Ga:Zn = 1:2:1)", "defect": "an oxygen vacancy", "series": "Oxygen vacancies in amorphous In–Ga–Zn oxide (In:Ga:Zn = 1:2:1), from site to site", "method": "Plane-wave PAW DFT in our DFT code, at the one k-point (¼, ¼, ¼) and at the film's own fixed lattice. r²SCAN found the structures, with the middle of a smooth cutoff at 330 eV in the searches and then at 540 eV. HSE06, DD-PBE0 and HISS are single points at those structures, at 510 eV. DD-PBE0 has 1/ε∞ = 0.287 of exact exchange, by the film's calculated ε∞, and HISS is a double range-separated hybrid. An even number of electrons was relaxed without spin, and then tested for a lower magnetic state in r²SCAN, but in the hybrids only at saddles with a narrow gap. \"HSE06, relaxed\" is no single point, but has each structure converged again in HSE06. At each charge DFT relaxed starting structures about the site, and for a full shell that stayed there a learned potential proposed more. The lowest form at the site was taken, which needn't be the lowest in the cell. Where hops were searched, it then settled, step by step, into any lower minimum that it reaches with its electrons kept, either over less than 0.2 eV or, if that minimum is no hop away, by a way no higher than its lowest hop. Values are for the settled form unless they say otherwise. A vacancy lies at that O site of the perfect film which is left over when all O are matched to those by the least movement, so it can move while trapped electrons stay on some of the same metals. An ionised one often settles at another site, and its main level then includes that move. Annealing, which wasn't done, would let an ionised one find lower sites and the glass close up further about it, and so raise its levels. A formation energy has the Fermi level at the conduction edge, counts O from ½O₂ and H from ½H₂ at rest, and has Kumagai and Oba's correction for a charge's images. A level (q/q′) is the Fermi level at which those charges tie. Levels are counted from the same method's conduction edge in the perfect cell, with its atoms at rest, so a negative one is in the gap and a positive one in the band. That edge is at Γ, from a 2×2×2 mesh. Electrons that spread over more than a quarter of the atoms are the band's, and give no value. Atoms' shares and charges, lengths and harmonic wavenumbers are r²SCAN's. A free energy adds the ideal gas and three modes for each atom that comes or goes, and no other change in the film's vibrations or edges. To see whether the glass itself had relaxed, each full shell's form was undone, with any missing O put back in the best of up to 25 holes. A form one hop away wasn't, and may include such a gain. It's the end of one of the lowest few hops, and others may end lower. In, Ga and Zn count as bonded to O within 2.65, 2.35 and 2.5 Å, and to H within 2.45, 2.2 and 2.25. A bond to O is broken or made if it passes that by 0.15 Å on both sides. Coordinates are in Å from the O, the vacant site, the H or the middle of two H.", "film's_making": "The film is modelled by 8 cubic, periodic and stoichiometric cells of 171 atoms, with no surface and no hydrogen of their own. A learned potential cooled each from a melt, at 10 K/ps from 1,900 to 700 K, at no pressure. r²SCAN relaxed the cells to zero pressure, though a cube keeps a shear stress of about 1 GPa, and aged them: it put a vacancy (neutral, and +2) or a proton at each O, or a hydride beside each metal atom, relaxed, undid that and relaxed again, and kept any form that was over 0.04 eV lower with no O–O or metal–metal bond. A wider search can still find lower ones. A sputtered or ALD film isn't made so, and its structure may differ.", "known_errors": "At 34 sites r²SCAN's search was repeated with twice the effort and another seed. Of their 60 forms, 49 kept their energy within 0.05 eV. Seven came out lower, by up to 0.4 eV (about 30% of r²SCAN's gap), and four higher, by up to 0.75. Forms in five compositions were relaxed again in cells eight times as large, in r²SCAN at the lower cutoff and with no new search. Some bare vacancies then gave their electrons to the band, and fell by 0.4 to 1.5 eV (30% of r²SCAN's gap or more), so the small cell can hold forms that a film wouldn't. They were all three neutral ones whose filled level lay within 0.3 eV of the conduction edge, three of 13 from there to 0.7, and seven of nine at +1 within 0.6, but none of 13 deeper forms. With electrons kept at the defect, 39 levels moved by 0.05 eV (root mean square; 4% of that gap), and 81 formation energies by 0.06, but 20 others, in which more than five atoms move over 0.5 Å, by 0.18 (15%). At the same structures, 16 r²SCAN levels differed in VASP by 0.04 eV, and 40 formation energies by 0.07 (root mean squares; 3 and 5% of the gap). From each method's conduction edge, 29 levels lay on average 0.57 eV higher in r²SCAN than in the RPA with G₀W₀'s edge, and 0.40 higher in HSE06 (19 and 14% of G₀W₀'s gap). DD-PBE0's and HISS's differed from the RPA's by 2 and 5% of it (root mean squares), though their gaps are 17% wider. Where the ionised vacancy barely stays at its site, how far it settles depends on the search. ", "lab_check": "We found no measured thermodynamic level or formation energy of this defect in an amorphous film, so those and their trends with composition are unchecked. In crystalline ZnO, each method makes the vacancy deep, with no stable +1 charge, as is observed. Its filled level's depth there was 32% (1.0 eV) less than its absorption peak's energy in HSE06, which misses our bar of 0.8 eV, and 9 to 11% less in DD-PBE0 and HISS. With no bar set, 53 neutral vacancies' filled levels in amorphous InGaZnO₄ were compared with the mean optical depths of states in two sorts of transistor, which were put down to vacancies only by comparison with DFT. On average HSE06's were 17 and 31% too shallow, DD-PBE0's 36 and 13% too deep, and HISS's within 15%. HSE06's gap of amorphous InGaZnO₄ is 21% under measured ones, and DD-PBE0's and HISS's are 8 to 9% over.", "cell": {"atoms": "In18 Ga36 Zn18 O99", "side_Å": 13.02, "film's_density_g/cm³": 5.66}, "site": "cell 6, site 110 (InGaZn), an O that was chosen at random, apart from its cell's others", "that_O_in_the_perfect_film": {"its_metals_(and_how_many_O_each_has)": "Ga at 1.81 Å (4 O), Zn at 2.01 Å (4 O), In at 2.06 Å (5 O)", "Bader_charge_e": -1.3, "electron's_potential_energy_over_the_mean_at_O_eV": -0.12, "atoms_within_3.5_Å_xyz": "O 0.00 0.00 0.00; Ga -0.72 -1.66 -0.08; Zn -0.43 1.40 -1.38; In 1.77 0.89 0.54; O 0.63 2.65 -0.17; O -2.35 1.02 -1.22; O -0.96 -2.17 1.66; O 0.53 -2.71 -1.03; O 2.69 0.80 -1.39; O -2.29 -1.92 -0.99; O -1.46 1.66 2.26; O 2.89 -1.21 0.64; In -2.87 1.38 0.73; In -1.54 -0.52 2.99; O -0.13 1.20 -3.24; O 0.59 0.01 3.41"}, "cell's_gap_eV": {"r²SCAN": 1.63, "HSE06": 2.75, "DD-PBE0": 3.81, "HISS": 3.72, "HSE06, relaxed": 2.82}, "calculated_static_permittivity_in_the_correction": 12.2, "charges": [{"charge": "+2", "starting_structures": "28, of which 5 went to another place or bonding", "has_settled_at_another_O_site": {"its_metals_(and_how_many_O_each_has)": "Ga at 1.83 Å (4 O), Zn at 1.90 Å (4 O), In at 2.13 Å (5 O)", "Bader_charge_e": -1.32, "electron's_potential_energy_over_the_mean_at_O_eV": 0.3}, "from_the_chosen_site_Å": 3.13, "film's_change": {"furthest_move": "O by 2.44 Å", "move_over_0.5_Å": "11 O, 4 Ga, 3 Zn and 2 In", "bonds_broken": "5 In–O, 2 Ga–O and 4 Zn–O", "bonds_made": "6 In–O, 5 Ga–O and 5 Zn–O"}, "atoms_within_3.5_Å_xyz": "O -1.65 -1.18 1.34; Zn -2.52 0.34 0.09; O 0.59 -2.41 -0.77; Zn 2.17 -0.70 1.49; O 1.09 0.73 2.55; Ga -0.40 -2.78 0.74; O -1.95 1.88 1.11; O 0.81 -2.00 2.03; O -0.44 2.35 -1.91; In -0.72 -0.29 2.99; Ga 0.60 1.21 -2.87; Ga -0.02 -2.14 -2.42; O 2.25 1.13 -2.05; O 0.94 3.07 0.54; O -2.74 0.45 -1.85; O 0.11 -0.53 -3.39; O 3.31 -0.94 0.02", "formation_energy_eV": {"r²SCAN": 2.52, "HSE06": 2.78, "DD-PBE0": 3.77, "HISS": 4.05, "HSE06, relaxed": 2.85}, "of_which_the_images'_correction_in_r²SCAN_eV": 0.27, "formation_energy_at_the_chosen_site,_before_it_settles_eV": {"r²SCAN": 3.96, "HSE06": 4.24, "DD-PBE0": 5.26, "HISS": 5.55, "HSE06, relaxed": 4.32}}, {"charge": "+1", "starting_structures": "5, of which 1 gave electrons to the conduction band", "trapped_electrons": {"of_the_highest_filled_level": "In with 5 O has 34% (and gains 0.50 e)"}, "film's_change": {"furthest_move": "O by 1.36 Å", "move_over_0.5_Å": "4 O, 1 In and 4 Zn", "bonds_broken": "3 In–O and 1 Zn–O", "bonds_made": "3 In–O, 2 Ga–O and 3 Zn–O"}, "trapped_electrons'_Kohn–Sham_level_eV": {"r²SCAN": -0.72, "HSE06": -1.25, "DD-PBE0": -2.17, "HISS": -1.75, "HSE06, relaxed": -1.41}, "formation_energy_eV": {"r²SCAN": 4.16, "HSE06": 4.33, "DD-PBE0": 4.92, "HISS": 5.38, "HSE06, relaxed": 4.36}, "of_which_the_images'_correction_in_r²SCAN_eV": 0.13}, {"charge": "0", "starting_structures": "28", "trapped_electrons": {"in_a_bond_whose_level_is_mixed_with_r²SCAN's_highest_valence_state,_or_lies_under_it": "In with 3 O (and gains 0.72 e), Ga with 3 O (and gains 0.53 e)", "closest_of_those_metals": "In–Ga at 2.64 Å, against 3.62 in the perfect film"}, "film's_change": {"furthest_move": "In by 1.83 Å", "move_over_0.5_Å": "1 In, 2 Zn, 3 O and 1 Ga", "bonds_broken": "5 In–O and 1 Zn–O", "bonds_made": "2 In–O, 1 Ga–O and 4 Zn–O"}, "atoms_within_3.5_Å_xyz": "In 0.65 0.60 -0.89; Ga -0.65 -1.57 -0.11; O 0.42 2.67 -0.30; O -0.92 -2.08 1.65; O -2.48 0.94 -0.97; O 0.56 -2.80 -0.94; O -0.31 1.25 -2.79; O 2.60 0.60 -1.57; O -1.44 1.62 2.22; O -2.32 -1.91 -0.88; Zn -1.45 2.47 -1.50; In -3.05 1.15 0.98; O 3.04 -1.44 0.68; Zn -0.25 3.12 1.54", "trapped_electrons'_Kohn–Sham_level_eV": {"HSE06": -2.62, "DD-PBE0": -3.6, "HISS": -3.31, "HSE06, relaxed": -2.64}, "formation_energy_eV": {"r²SCAN": 3.56, "HSE06": 3.23, "DD-PBE0": 3.29, "HISS": 3.63, "HSE06, relaxed": 3.24}, "a_lower_form_one_hop_away": {"hop": "the vacancy moves", "barrier_in_r²SCAN_eV": 0.99, "formation_energy_eV": {"r²SCAN": 3.21, "HSE06": 3.13, "DD-PBE0": 3.24, "HISS": 3.66, "HSE06, relaxed": 3.14}}}], "level_(+2/0)_from_the_conduction_edge_eV": {"r²SCAN": 0.52, "HSE06": 0.23, "DD-PBE0": -0.24, "HISS": -0.21, "HSE06, relaxed": 0.19}, "that_level_with_the_lower_forms_one_hop_away_eV": {"r²SCAN": 0.35, "HSE06": 0.18, "DD-PBE0": -0.27, "HISS": -0.19, "HSE06, relaxed": 0.14}, "stable_charge_at_the_conduction_edge,_before_any_hop": {"r²SCAN": "+2", "HSE06": "+2", "DD-PBE0": "0", "HISS": "0", "HSE06, relaxed": "+2"}, "those_methods_agree_on_it": false, "levels_with_every_charge_at_the_chosen_site_eV": {"(+2/0)": {"r²SCAN": -0.2, "HSE06": -0.51, "DD-PBE0": -0.99, "HISS": -0.96, "HSE06, relaxed": -0.54}, "(+2/+1)": {"r²SCAN": 0.2, "HSE06": 0.09, "DD-PBE0": -0.34, "HISS": -0.17, "HSE06, relaxed": 0.05}, "(+1/0)": {"r²SCAN": -0.6, "HSE06": -1.1, "DD-PBE0": -1.63, "HISS": -1.75, "HSE06, relaxed": -1.12}}, "correlation_energy_U_there,_the_second_electron's_level_less_the_first's_eV": {"r²SCAN": -0.8, "HSE06": -1.18, "DD-PBE0": -1.29, "HISS": -1.57, "HSE06, relaxed": -1.17}, "notes": ["At charge +2, the film doesn't go back once the defect is undone, but in r²SCAN stays 0.45 eV over where it began.", "At charge 0, the film doesn't go back once the defect is undone, but in r²SCAN stays 0.97 eV over where it began."], "note_on_the_runs": "A run of rough relaxations has up to four, with the time of all and the steps of the longest.", "run_times": ["rough r²SCAN relaxations of a search, in our DFT code, 39 runs (170 to 171 atoms): 49 to 947 s each on 8 vCPUs (AMD EPYC, Intel Xeon).", "relaxations with a learned potential, and not DFT, 2 runs (170 atoms): 6 to 7 s each on one shared H100.", "r²SCAN relaxation and single point, in our DFT code, 7 runs (170 to 171 atoms): 146 to 327 s each on 8 vCPUs (AMD EPYC, Intel Xeon).", "single points in HSE06, DD-PBE0, HISS, with the search for lower states, in our DFT code, 3 runs (170 atoms): 50 to 107 s each on one H100.", "HSE06 relaxation and single point, in our DFT code, 3 runs (170 atoms): 22 to 46 s each on one H100.", "rough r²SCAN relaxations of a search, in our DFT code, 11 runs (170 to 171 atoms): 176 to 1,471 s each on 4 vCPUs (AMD EPYC, Intel Xeon).", "single points in HSE06, DD-PBE0, HISS, with the search for lower states, in our DFT code, 2 runs (170 to 171 atoms): 40 to 48 s each on one H200.", "HSE06 relaxation and single point, in our DFT code, 2 runs (170 to 171 atoms): 25 to 26 s each on one H200.", "the molecule O₂ in each method, in our DFT code (2 atoms): 88 s on one H200.", "r²SCAN force constants by finite differences, in our DFT code (171 atoms): 300 s on 8 vCPUs (Intel Xeon).", "single points in r²SCAN, HSE06, DD-PBE0, HISS, with the search for lower states, in our DFT code (171 atoms): 139 s on one H200.", "single points in HSE06, with the search for lower states, in our DFT code (171 atoms): 38 s on one H200."]}